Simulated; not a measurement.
{"formula": "Ba3Sr3As2P4", "space_group": "P-62m", "property": "orbital make-up of the electronic states", "method": {"name": "r²SCAN+rVV10, with Löwdin's projections of the states", "program": "our DFT code", "known_error": "In our tests on 61 crystals, our DFT code and VASP agreed within 0.05 eV on a centre and 1 point on a share nine times in ten, but another choice of orbitals often changes a share by 10 to 60% of itself, and typically moves a centre by 0.1 eV, or by 0.3 for an early metal's d and 0.7 for a metal's p."}, "notes": ["Our DFT code projects the states on free atoms' orbitals, made orthogonal by Löwdin's method, and our own script averages over energy, so counts and shares are approximate.", "A shell's centre is the mean energy of the middle 80% of its filled states, over all its element's atoms, and its marks are the means around their 10% and 90% points. Its count includes its share of the bonds, so a formally empty shell has one too.", "Energies are from the valence-band top, and states are counted down to −17 eV. A shell may have gaps between its marks, so its centre is a mean and needn't be a level. Weight in a distant band can pull a mark far out, and the centre too.", "The shares of the highest filled and the lowest empty state are means over any states that are degenerate with them. Those within 0.3 eV can differ, since a flatter band nearby can outweigh that state.", "The rest of the states lies in shells that aren't named, such as most elements' outer s, or in no orbital, as between the atoms. Most metals' empty p shells aren't projected on, so their neighbours' counts and shares take in part of that weight.", "The empty d shells of Ba and Sr are projected on for the shares, and not for the counts.", "The d shells of Ba and Sr are wide enough to take in part of the neighbours' states, so their weight in the filled states can be too high.", "These states are calculated without spin–orbit coupling, which would split Ba 5p."], "caution": "The crystal's structure or ground state is in some doubt; see the notes after the results.", "structure": {"cell": {"a": 8.29, "c": 6.335}, "sites": [["Ba", "3f", 0.368, 0, 0], ["Sr", "3g", 0.6878, 0, 0.5], ["As", "2e", 0, 0, 0.1983], ["P", "4h", "1/3", "2/3", 0.3199]], "relaxed_in": "r²SCAN+rVV10", "starting_structure": "a calculated one from the Open Quantum Materials Database"}, "values": {"filled_shells": {"Ba 5p": {"electrons_per_atom": 6.0, "centre_eV": -13.25, "lower_mark_eV": -13.5, "upper_mark_eV": -12.7}, "As 4s": {"electrons_per_atom": 1.8, "centre_eV": -9.84, "lower_mark_eV": -11.9, "upper_mark_eV": -8.2}, "As 4p": {"electrons_per_atom": 4.5, "centre_eV": -1.82, "lower_mark_eV": -4.1, "upper_mark_eV": -0.7}, "P 3p": {"electrons_per_atom": 4.5, "centre_eV": -1.91, "lower_mark_eV": -4.4, "upper_mark_eV": -0.4}}, "shares_within_0.3_eV_of_the_valence_band_top_percent": {"P 3p": 62, "Ba 5d": 11, "Sr 4d": 11, "As 4p": 11, "the rest": 4}, "shares_within_0.3_eV_of_the_conduction_band_bottom_percent": {"As 4p": 35, "Sr 4d": 25, "Ba 5d": 16, "As 4s": 8, "P 3p": 6, "the rest": 10}, "shares_of_the_highest_filled_state_percent": {"P 3p": 57, "As 4p": 23, "Sr 4d": 9, "Ba 5d": 9, "the rest": 2}, "shares_of_the_lowest_empty_state_percent": {"As 4p": 43, "Sr 4d": 29, "As 4s": 14, "Ba 5d": 2, "the rest": 12}}, "ground_state": {"method": "r²SCAN+rVV10", "program": "our DFT code", "energy_above_hull_meV_per_atom": 11, "magnetic_order": "none"}, "notes_on_the_results": {"notes": ["The highest energy at which Ba 5p holds most of the states is −13.07 eV, and the next band begins 1.65 eV above that.", "The remaining notes are on the crystal's structure and ground state.", "At its size, the gap in r²SCAN+rVV10 is typically 20 to 40% too narrow, by our tests, and can be under half the real one."]}, "run_times": {"this_property": ["Our DFT code, r²SCAN+rVV10 single point with density of states, 2 runs (12 atoms, 80 k-points, 576-point k-mesh for the density of states): 33 to 35 s each on 16 vCPUs (AMD EPYC).", "Of these, the runs added for the analysis of the shells (methods run: r²SCAN+rVV10) used 8.8 vCPU-minutes.", "Of these, the runs added for the analysis of the band edges (methods run: r²SCAN+rVV10) used 9.3 vCPU-minutes.", "A calculation may also rest on runs that weren't added for it."]}}